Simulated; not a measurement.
{"formula": "Sr2Pd(OH)8", "space_group": "P2_1/c", "property": "spin–orbit splittings at the band edges", "method": {"name": "r²SCAN with spin–orbit coupling", "program": "dft", "known_error": "In our tests on 11 semiconductors with no atom heavier than tellurium, r²SCAN's split-off energies were typically 5% under the measured ones (in Carrier and Wei, arXiv:cond-mat/0403409), while its gaps are usually too narrow, and its spin splittings have had only one test against measurement (Sakano et al., arXiv:1205.3005)."}, "notes": ["The bands, and so the gap, were made self-consistent with spin–orbit coupling, with no atom moved.", "The crystal has an inversion, which with time reversal keeps every level twofold, so no band's spins are split.", "Coordinates of k are in the reciprocal axes of the conventional cell.", "The remaining notes are on the crystal's structure and ground state.", "In our tests on compounds of Rh, Ir, Pd, Pt or Au with oxygen or a halogen, the gap in r²SCAN was typically 30 to 50% narrower than HSE06's, which may itself be too wide."], "values": {"r²SCAN_gap_without_the_coupling_eV": 2.58, "r²SCAN_gap_with_the_coupling_eV": 2.58, "valence_top_at": "zone-boundary point k = (0.5, 0, 0)", "conduction_bottom_at": "near k = (0.49, 0.01, −0.43)", "valence_spin_splitting_meV": 0, "valence_spin_splitting_coefficient_α_eV_Å": 0, "conduction_spin_splitting_meV": 0, "conduction_spin_splitting_coefficient_α_eV_Å": 0}, "structure": {"cell": {"a": 5.955, "b": 10.986, "c": 5.97, "beta": 113.08}, "sites": [["Sr", "4e", 0.271, 0.1278, 0.6045], ["Pd", "2a", 0, 0, 0], ["O", "4e", 0.0163, 0.1683, 0.8756], ["O", "4e", 0.1187, 0.5616, 0.2506], ["O", "4e", 0.345, 0.0248, 0.2357], ["O", "4e", 0.4428, 0.7304, 0.4746], ["H", "4e", 0.1498, 0.6901, 0.7336], ["H", "4e", 0.2402, 0.6255, 0.3406], ["H", "4e", 0.3653, 0.7381, 0.0774], ["H", "4e", 0.4066, 0.0859, 0.1568]], "relaxed_in": "r²SCAN", "starting_structure": "a guess, made by putting other elements into another crystal's structure, and relaxing or resizing it with learned potentials"}, "ground_state": {"method": "r²SCAN", "program": "dft", "energy_above_hull_meV_per_atom": 0, "magnetic_order": "none"}, "notes_on_the_results": {"notes": ["Without the coupling, neither edge is a threefold level that lies clear of the other bands, so no split-off energy is given."]}, "run_times": {"this_property": ["r²SCAN+SOC single point with band energies (38 atoms, 32 k-points, with a search for the band edges over many further k-points): 44 s on 16 vCPUs (Intel Xeon)."]}}